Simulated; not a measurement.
{"formula": "Fr2TaF7", "space_group": "C2/c", "property": "electric field gradients and quadrupole couplings", "method": {"name": "r²SCAN", "program": "dft", "known_error": "In our tests on 74 crystals, 83 quadrupole couplings of various elements lay typically 10% from the measured ones, and within 25% four times in five, though small ones can be far off."}, "notes": ["The gradients are for atoms at rest. Vzz is the tensor's principal value of largest size. A coupling is the size of eQVzz/h, for the isotope's tabulated quadrupole moment Q (Stone, IAEA, INDC(NDS)-0833, 2021). A site's number counts its element's sites in the structure's order.", "Spin–orbit coupling is left out, which can move the gradients at and beside Ta. In our tests it moved some heavy elements' by next to nothing, and Bi's in Bi₂Se₃ by over half.", "We haven't compared a gradient at Fr with measurement, so the known error doesn't cover it.", "The remaining notes are on the crystal's structure and ground state.", "Nearly all the compounds of Fr from which the hull is built are copies of like elements' compounds, so a missing competing phase is likelier than usual.", "The gap of a halide in r²SCAN is typically 25 to 35% too narrow, by our tests."], "caution": "Some of these results are doubtful; see the notes after them.", "values": {"sites": {"Fr": {"Vzz_1e21_V_per_m2": 14.9, "asymmetry": 0.56}, "Ta": {"Vzz_1e21_V_per_m2": -17.5, "asymmetry": 0.84, "Vzz_axis": "at 42° to its shortest bond (to F)", "isotope": "181Ta", "quadrupole_coupling_size_MHz": 1345, "highest_NQR_line_MHz": 266}, "F1": {"Vzz_1e21_V_per_m2": 8.85, "asymmetry": 0.28}, "F2": {"Vzz_1e21_V_per_m2": 8.13, "asymmetry": 0.61}, "F3": {"Vzz_1e21_V_per_m2": 8.79, "asymmetry": 0.47}, "F4": {"Vzz_1e21_V_per_m2": 7.02, "asymmetry": 0.42}}}, "structure": {"cell": {"a": 15.441, "b": 7.001, "c": 9.901, "beta": 132.22}, "sites": [["Fr", "8f", 0.1702, 0.029, 0.2443], ["Ta", "4e", 0, 0.55, 0.25], ["F", "4e", 0, 0.8374, 0.25], ["F", "8f", 0.0695, 0.3784, 0.9951], ["F", "8f", 0.094, 0.3235, 0.398], ["F", "8f", 0.147, 0.4015, 0.81]], "relaxed_in": "r²SCAN", "starting_structure": "a guess, made by putting other elements into another crystal's structure, with its cell estimated from like compounds, by learned potentials and a fit to DFT's volumes"}, "ground_state": {"method": "r²SCAN", "program": "dft", "energy_above_hull_meV_per_atom": 0, "magnetic_order": "none"}, "notes_on_the_results": {"notes": ["By Löwdin's projections, Ta's d orbitals hold 2.50 electrons, and dxy + dx²−y² − (dxz + dyz)/2 − dz² is −0.04, with z along the axis of Vzz. These counts move charge from anions to cations, so they compare only between sites with like neighbours, and to about 0.03 electron. A positive imbalance makes Vzz more positive, but uneven p orbitals, which aren't counted, often outweigh it.", "Where the asymmetry is near 1, Vzz's sign and axis say little.", "The remaining notes are on the crystal's structure and ground state.", "The crystal's relaxation moved far from the starting structure."]}, "run_times": {"this_property": ["r²SCAN single point with electric field gradients (20 atoms, 96 k-points): 33 s on 16 vCPUs (Intel Xeon).", "r²SCAN single point (20 atoms, 96 k-points): 47 s on 16 vCPUs (Intel Xeon).", "Together these used 21 vCPU-minutes."]}}